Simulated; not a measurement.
{"formula": "ZnAlON", "space_group": "Pmc2_1", "property": "lattice thermal conductivity", "of": {"temperature_K": 300}, "method": {"name": "the phonons' Boltzmann equation with three-phonon, four-phonon and isotope scattering, and wave-like tunnelling between branches, on forces from r²SCAN", "program": "The DFT code, phono3py 4.13 and FourPhonon 1.3, with our own scripts for the force constants", "known_error": "In our test of r²SCAN near 300 K on 44 crystals that are bonded in three dimensions, it lay typically 13% above single crystals' measured values and 50% above polycrystals', and one in ten was off by a factor of 2."}, "notes": ["The crystal is taken as perfectly ordered, and any mixing of its elements on one kind of site, as in a solid solution, would usually lower the conductivity, and greatly if their masses differ widely.", "The conductivity is a mean over directions, for the perfect lattice as it is at 0 K, whether or not that survives to this temperature.", "The force constants were fitted to the forces in 178 randomly displaced supercells, with Born charges found by perturbation theory with r²SCAN.", "The strongest bonds set the cubic forces' share, which says little of a loosely held atom.", "The carriers' medians are weighted by the heat that each mode carries, and that of the free path needn't be the product of the other two. These medians follow whichever modes still carry the heat, so more scattering can raise them.", "Branches are counted from the lowest at each wavevector.", "The phonons' mesh has 1,215 wavevectors, and a listed mode's share of the heat is that of all its equivalent wavevectors together. The modes nearest Γ also stand for the longer waves that the mesh misses, so their shares, and those of the lowest frequencies, depend on the mesh.", "Tunnelling between branches is in the conductivity, and is left out of the shares of the heat and of the medians.", "The grains' walls are taken to scatter every phonon. The values by axis within one grain have the bulk crystal's tunnelling.", "Wavevectors q are in the reciprocal axes of the conventional cell.", "The remaining notes are on the crystal's structure and ground state.", "The gap of an oxide of Zn, Cd, In or tetravalent Sn in r²SCAN is often half the real one."], "values": {"conductivity_W_per_m_K": 26, "conductivity_by_axis_W_per_m_K": {"a": 29, "b": 22, "c": 26}, "isotopically_pure_conductivity_W_per_m_K": 27, "conductivity_in_100_nm_grains_W_per_m_K": 11, "conductivity_by_axis_within_one_100_nm_grain_W_per_m_K": {"a": 16, "b": 8.0, "c": 9.2}, "frequency_below_which_heat_is_carried_in_100_nm_grains_cm-1": {"50%": 115, "90%": 410}, "percent_of_heat_by_the_lowest_three_branches_in_100_nm_grains": 58, "lattice_thermal_diffusivity_mm2_per_s": 9.8, "isochoric_heat_capacity_MJ_per_m3_K": 2.63, "heat_carriers": {"median_free_path_nm": 180, "median_speed_km_per_s": 4.0, "median_lifetime_ps": 46, "percent_of_heat_capacity_that_carries_half_the_heat": 0.56}, "frequency_below_which_heat_is_carried_cm-1": {"50%": 72, "90%": 246}, "percent_of_heat_by_frequency_cm-1": {"0 to 50": 24, "50 to 100": 47, "100 to 150": 12, "150 to 200": 3, "200 to 250": 3, "250 to 300": 2, "300 to 350": 1, "350 to 400": 1, "over 400": 5}, "percent_of_heat_by_branch": {"1": 26, "2": 33, "3": 21, "4": 4, "5": 1, "6": 1, "7 to 24": 14}, "modes_that_carry_the_most_heat": [{"branch": 3, "at": "q = (0, 0, 1/9)", "equivalent_wavevectors": 2, "frequency_cm-1": 62, "speed_km_per_s": 8.2, "lifetime_ps": 93, "percent_of_heat": 3.7}, {"branch": 2, "at": "q = (0, 0, 1/9)", "equivalent_wavevectors": 2, "frequency_cm-1": 29, "speed_km_per_s": 4.0, "lifetime_ps": 380, "percent_of_heat": 3.5}, {"branch": 3, "at": "q = (1/15, 0, 0)", "equivalent_wavevectors": 2, "frequency_cm-1": 55, "speed_km_per_s": 7.2, "lifetime_ps": 120, "percent_of_heat": 3.4}, {"branch": 1, "at": "q = (1/15, 1/9, 1/9)", "equivalent_wavevectors": 8, "frequency_cm-1": 48, "speed_km_per_s": 3.9, "lifetime_ps": 120, "percent_of_heat": 3.1}, {"branch": 2, "at": "q = (0, 1/9, 0)", "equivalent_wavevectors": 2, "frequency_cm-1": 30, "speed_km_per_s": 4.4, "lifetime_ps": 300, "percent_of_heat": 3.0}, {"branch": 2, "at": "q = (0, 1/9, 1/9)", "equivalent_wavevectors": 4, "frequency_cm-1": 43, "speed_km_per_s": 4.5, "lifetime_ps": 150, "percent_of_heat": 2.9}, {"branch": 3, "at": "q = (0, 1/9, 0)", "equivalent_wavevectors": 2, "frequency_cm-1": 51, "speed_km_per_s": 7.5, "lifetime_ps": 98, "percent_of_heat": 2.9}, {"branch": 1, "at": "q = (1/15, 1/9, 0)", "equivalent_wavevectors": 4, "frequency_cm-1": 40, "speed_km_per_s": 4.0, "lifetime_ps": 190, "percent_of_heat": 2.8}], "heat_capacity_weighted_anharmonic_linewidth_percent_of_frequency": 1.0, "cubic_forces_at_classical_thermal_displacements_percent_of_harmonic": 16, "four_phonon_percent_of_heat_carrying_phonons_scattering": 9, "tunnelling_percent_of_conductivity": 1}, "structure": {"cell": {"a": 3.146, "b": 5.514, "c": 5.084}, "sites": [["Zn", "2a", 0, 0.1504, 0], ["Al", "2b", 0.5, 0.3352, 0.4872], ["O", "2b", 0.5, 0.3609, 0.8456], ["N", "2a", 0, 0.1899, 0.3849]], "relaxed_in": "r²SCAN", "starting_structure": "a calculated one from the Open Quantum Materials Database"}, "ground_state": {"method": "r²SCAN", "program": "dft", "energy_above_hull_meV_per_atom": 0, "magnetic_order": "none"}, "notes_on_the_results": {"notes": ["The conductivity would be 10% higher without four-phonon scattering, and 1% lower in the relaxation-time approximation.", "Our own correction for the longest sound waves, which phono3py's mesh samples poorly, gives 16% of the conductivity.", "By the fitted force constants, the lowest optical mode at Γ is 106 cm⁻¹, moving the atoms mostly along a, with 98% of its kinetic energy on Zn; and the lowest mode of the waves that double the cell, at q = (0, 1/2, 0), is 86 cm⁻¹, moving the atoms mostly along a, with 67% of its kinetic energy on Zn and 16% on Al.", "A separate calculation of its harmonic spectrum, by frozen waves, found no imaginary mode at its own wavevectors."]}, "run_times": {"this_property": ["Drawing of randomly displaced supercells: 2 s on 4 vCPUs (AMD EPYC).", "r²SCAN single point, 180 runs: from 7 s (24 atoms, 2×2×2 k-mesh) to 19 s (40 atoms, 12 k-points) on 4 vCPUs (AMD EPYC), summing to 34 min.", "r²SCAN single point, 2 runs (40 atoms, 3×3×3 k-mesh): 9 to 11 s each on 16 vCPUs (AMD EPYC).", "r²SCAN DFPT permittivity and Born charges with their ground state (8 atoms, 168 k-points, further k-points of its own for the field's response): 9 s on 16 vCPUs (AMD EPYC).", "phono3py and FourPhonon, phonon Boltzmann transport with three-phonon scattering and randomly sampled four-phonon processes, after a fit of force constants to given forces (8 atoms, 1,215 three-phonon q-points): 4.0 min on 16 vCPUs (AMD EPYC).", "Together these used 3.5 vCPU-hours."]}}